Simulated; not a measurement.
{"formula": "FeN", "space_group": "F-43m", "property": "phonon spectrum", "method": {"name": "harmonic phonons by finite displacements in r²SCAN", "program": "The DFT code for the forces and phonopy 4.13 for the dynamical matrices, with our own scripts for the force constants, their interpolation and the sums", "known_error": "In our tests of r²SCAN on magnetic insulators, mostly with a U, the highest optical frequency at Γ, without any longitudinal shift, was typically 1% from the measured one and at worst 35% (17 crystals), and the entropy, which lacks the spins' part, up to 22% too low (4). Those tests had phonopy's usual interpolation, and not this one, which hasn't been tested against measurement. It's least sure for the softest sound waves, which it can make too stiff or too soft, and so for the displacements, above all in layers, chains or molecules."}, "notes": ["The force constants are from frozen waves at 7 distinct wavevectors, on a superlattice that is at least 8 Å across.", "In its magnetic state the force constants repeat in a cell 2 times the primitive one, in which modes are counted.", "The modes are counted in a larger cell than the crystal's primitive one, and each wave holds several of the crystal's own. So Γ, the zone's boundary and a wave that doubles the cell are here the larger cell's, and no frequency counts as the crystal's value at one of those.", "On a superlattice under 10 Å across the displacements may be off by 5% or more, since it has few of the long waves on which they rest.", "The sums over the modes are given whether or not the crystal survives to each temperature, and leave out anharmonicity, thermal expansion and the spins' part.", "An instability between the calculated wavevectors could be missed, as could a weak one to a uniform strain.", "The Debye temperature is that of a Debye spectrum with the same mean frequency, and can lie far from the usual one, which rests on the sound waves.", "Wavevectors q are in the reciprocal axes of the conventional cell.", "The remaining notes are on the crystal's structure and ground state.", "r²SCAN can choose the wrong magnetic order, or give one to a crystal that really has none."], "caution": "Some of these results are doubtful; see the notes after them.", "structure": {"cell": {"a": 4.441}, "sites": [["Fe", "4a", 0, 0, 0], ["N", "4c", 0.25, 0.25, 0.25]], "relaxed_in": "r²SCAN", "starting_structure": "a measured one from the Crystallography Open Database"}, "values": {"has_imaginary_modes": false, "highest_frequency_cm-1": 616, "dispersion_in_the_larger_cell_cm-1": {"(ζ, 0, 0)": {"ζ = 0": [0, 0, 0, 186, 186, 314, 495, 495, 500, 572, 584, 584], "ζ = 1/4*": [69, 72, 121, 184, 190, 311, 496, 510, 516, 560, 587, 587], "ζ = 1/2*": [125, 132, 178, 189, 219, 308, 492, 517, 539, 540, 591, 597], "ζ = 3/4*": [156, 169, 179, 182, 281, 306, 481, 490, 537, 542, 598, 601], "ζ = 1": [166, 166, 187, 187, 304, 304, 475, 475, 537, 537, 601, 601]}, "(ζ, ζ, 0)": {"ζ = 0": [0, 0, 0, 186, 186, 314, 495, 495, 500, 572, 584, 584], "ζ = 1/8*": [43, 50, 91, 183, 190, 312, 498, 503, 507, 567, 585, 586], "ζ = 1/4*": [81, 98, 170, 175, 195, 307, 504, 516, 520, 554, 588, 588], "ζ = 3/8*": [111, 136, 162, 190, 234, 298, 512, 521, 527, 544, 588, 590], "ζ = 1/2": [135, 135, 172, 172, 276, 276, 519, 519, 534, 534, 589, 589]}, "(ζ, ζ, ζ)": {"ζ = 0": [0, 0, 0, 186, 186, 314, 495, 495, 500, 572, 584, 584], "ζ = 1/8*": [53, 55, 113, 180, 187, 307, 498, 502, 515, 570, 585, 586], "ζ = 1/4*": [97, 100, 162, 179, 213, 296, 500, 510, 537, 560, 589, 589], "ζ = 3/8*": [127, 130, 147, 154, 276, 296, 495, 501, 544, 550, 593, 594], "ζ = 1/2": [137, 137, 141, 141, 297, 297, 492, 492, 545, 545, 596, 596]}}, "density_of_states": {"bin_width_cm-1": 40, "percent_of_modes": [0, 1, 4, 15, 14, 2, 4, 10, 0, 0, 0, 0, 17, 13, 17, 3]}, "mean_frequency_cm-1": 368, "mean_frequency_by_element_cm-1": {"Fe": 235, "N": 502}, "debye_temperature_of_the_mean_frequency_K": 707, "widest_gap_cm-1": 161, "branch_groups": [{"branches": 6, "range_cm-1": [0, 314], "kinetic_energy_percent": {"Fe": 88, "N": 12}}, {"branches": 6, "range_cm-1": [475, 616], "kinetic_energy_percent": {"N": 88, "Fe": 12}}], "zero_point_energy_meV_per_atom": 68.5, "vibrational_free_energy_meV_per_atom": {"50 K": 68, "100 K": 67, "200 K": 59, "298 K": 44, "600 K": -39, "1000 K": -203}, "vibrational_entropy_J_per_K_mol_atoms": {"50 K": 0.9, "100 K": 4.1, "200 K": 11.6, "298 K": 18.3, "600 K": 33.1, "1000 K": 45.3}, "isochoric_heat_capacity_J_per_K_mol_atoms": {"50 K": 2.4, "100 K": 7.4, "200 K": 14.5, "298 K": 18.8, "600 K": 23.1, "1000 K": 24.2}, "isochoric_specific_heat_at_298_K_J_per_g_K": 0.537, "mean_on_site_force_constant_N_per_m": {"Fe": 236, "N": 222}, "rms_displacement_along_one_axis_at_298_K_Å": {"Fe": 0.071, "N": 0.076}, "rms_displacement_along_one_axis_at_0_K_Å": {"Fe": 0.04, "N": 0.054}}, "ground_state": {"method": "r²SCAN", "program": "dft", "energy_above_hull_meV_per_atom": 0, "magnetic_order": "antiferromagnetic"}, "notes_on_the_results": {"notes": ["For the interpolation, each force constant is shared among its pair's periodic images, with weights that fall as the seventh power of their distance, and the shares are then adjusted to meet Born and Huang's conditions of rotational invariance and zero stress. That leaves the modes at the superlattice's own wavevectors as they were calculated.", "With so small a gap the electrons are smeared by 0.15 eV, as a metal's are, which can put some of them across it.", "The band gap in r²SCAN is too small for Born charges, so the LO–TO splitting is left out near Γ, and the top of each band of modes may be too low. So may the highest frequency, and any gap between the bands may be too wide or not be real.", "At Γ the optical modes are at 186 (×2), 314, 495 (×2), 500, 572 and 584 (×2) cm⁻¹.", "On the zone's boundary, where a wave doubles the cell, the lowest mode at each point is 120 cm⁻¹ at q = (1/2, 0, 0), 135 cm⁻¹ at q = (1/2, 1/2, 0), 137 cm⁻¹ at q = (1/2, 1/2, 1/2), 160 cm⁻¹ at q = (1, 1/2, 0) and 166 cm⁻¹ at q = (1, 0, 0). The softest has 84% of its kinetic energy on Fe and 16% on N. Fe moves furthest.", "The forces are those of its calculated antiferromagnetic order at 0 K.", "The dispersion's lines are in the reciprocal axes of the conventional cell, and run from Γ up to the wave that doubles the cell in which modes are counted, so each point also has the modes that are folded onto it. A point with * is interpolated, which is least sure for the lowest branches, and can make a real mode imaginary, or an imaginary one real. On a superlattice under 10 Å across, a low mode with * can be off by half or more, as one was in our test of HfVGe. The moments make some equivalent directions unlike. Each line is only one of those, and its indices don't say which. Without the LO–TO splitting, its longitudinal modes may be too low at ζ = 0, and any interpolated point is less sure.", "The remaining notes are on the crystal's structure and ground state.", "Its volume ends 10% larger than in the measured structure from which it began, which is beyond the usual error.", "In its magnetic order, a distortion strains the crystal by up to 0.3%, which is averaged out in the structure that is given.", "Calculated moments can open a gap as narrow as this crystal's in one that is really a metal, as r²SCAN's do in TaSe₂, though a real gap may also be wider."]}, "run_times": {"this_property": ["r²SCAN single point, 23 runs (spin-polarised): from 12 s (8 atoms, 1,600 k-points) to 2.0 min (16 atoms, 800 k-points) on 16 vCPUs (AMD EPYC), summing to 28 min.", "phonopy, phonon spectrum and thermal properties from given force constants (4 atoms): 2 s on 4 vCPUs (AMD EPYC).", "phonopy, phonon spectrum and thermal properties from given force constants (4 atoms): 1 s on 1 vCPU (Intel Xeon).", "phonopy, phonon density of states from given force constants (4 atoms): 1 s on 1 vCPU (Intel Xeon).", "phonopy, phonon dispersion from given force constants (4 atoms): 1 s on 1 vCPU (Intel Xeon).", "Together these used 7.6 vCPU-hours."]}}